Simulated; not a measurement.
{"molecule": "BMe2(CH2Ph)", "what": "The cross section and rate for the ionisation of (benzyl)dimethylborane by electrons, with its polarisability, in the gas", "formula": "C9H13B", "ligands": {"Me": "methyl", "CH2Ph": "benzyl"}, "about": "Each species is calculated as one molecule in vacuum, in its lowest form found. Molecules are chosen to fill series, and some have never been made.", "series": ["The ions of MMe2(CH2Ph), in the gas", "The ions of BMe2X, in the gas"], "method": {"structure": "The lowest form found of the neutral, a singlet, from starts that the learned potential OrbMol-v2 proposed. It was relaxed in ωB97X-D3(BJ), in PySCF.", "cross_section": "The binary-encounter-Bethe (BEB) model of Kim and Rudd (Phys. Rev. A 50, 3954), a formula with no fitted constant, on the binding and kinetic energies of Hartree–Fock orbitals from PySCF 2.15.1. Those are in def2-TZVP. The level with the largest share (99%) of the orbital that ωB97X-D3(BJ)'s ion lacks is moved to ωB97M-V's vertical ionisation energy, as is any that lies above that, and the others keep Hartree–Fock's energies, which are often too deep. The rates depend strongly on those levels, so they're rougher than the peak. It's the total over all the ions that a collision gives, but leaves out excitation followed by autoionisation. Orbitals of like energies are listed together.", "on_G₀W₀'s_levels": "The same sum, on ωB97X-D3(BJ)'s orbitals in that basis, with their binding energies from PySCF's G₀W₀ (density-fitted, by analytic continuation), and with no level moved. Each estimates a band of the photoelectron spectrum, without spin–orbit coupling, though beyond about 20 eV a real band often breaks up into satellites. Levels that DFT puts deeper than 40 eV only keep DFT's energies, and are marked so. A level's make-up is Löwdin's, in the free atoms' orbitals.", "dipole_and_polarisability": "ωB97M-V without its VV10 term, in PySCF, with all electrons in x2c-TZVPPall and diffuse functions. The polarisability is the electronic part alone, from the dipole in small static fields."}, "checks_against_measurements": ["On 13 measured peak cross sections of main-group molecules (etchants, CO2 and halides of Si, Ga, Ge and Sn), BEB on Hartree–Fock's levels is off by a mean of 1.54 Å² (20.6%), and it misses the limits that were set beforehand (20% in values, 50% in their differences, and 85% of those with the right sign). Its mean signed error is -9.8%, and its largest is 3.71 Å². Its differences between related molecules are 38% off, and 10 of the 11 that are clearly not zero have the right sign. On those 13, BEB on G₀W₀'s levels is off by 22.7%, and misses the limits too. On 7 more (alcohols, oxides of nitrogen and C2H2), which are too few to judge, the two are off by 12.5% and 20.6%, or 16.1% and 19.5% with a rough value for SiMe4.", "The rates, and the cross sections away from the peak, aren't checked.", "On 240 measured photoelectron bands up to 20 eV, of 50 small closed-shell molecules with no metal (matched in order), G₀W₀ is off by a mean of 0.24 eV (1.6%) and at most 1.0 eV, which passes the limit of 3% that was set beforehand. On 58 measured first bands of closed shells, many with heavy atoms, G₀W₀ is off by a mean of 0.15 eV (1.3%) and at most 0.5 eV, which passes the limit of 3% that was set beforehand. Radicals' aren't checked.", "On 16 measured polarisabilities (of hydrides, halides, three metallocenes and OsO4), ωB97M-V is off by a mean of 0.31 Å³ (3.6%), which passes the limit of 6% that was set beforehand, as do its trends. It had no case like this one, so this counts as unchecked."], "vertical_ionisation_energy_eV": {"ωB97M-V": 8.51, "PBE0-D3(BJ)": 8.38, "r²SCAN-D4": 8.27, "B2GP-PLYP-D3(BJ)": 8.57, "CCSD(T)": 8.67}, "Hartree–Fock_orbitals_[binding_eV,kinetic_eV,electrons]": [[8.6, 29.9, 2, "moved to the ionisation energy"], [9.0, 27.9, 2], [12.0, 33.4, 4], [13.2, 35.2, 4], [13.6, 28.2, 2], [14.2, 25.9, 2], [14.3, 29.1, 4], [15.1, 25.5, 2], [15.6, 25.9, 2], [15.7, 31.2, 4], [16.7, 30.3, 2], [17.1, 35.2, 4], [18.7, 26.6, 2], [21.6, 38.5, 2], [22.3, 38.1, 2], [24.9, 35.7, 4], [26.3, 34.4, 2], [27.4, 42.0, 2], [28.3, 39.1, 2], [31.2, 38.9, 2], [206.4, 296.6, 2], [305.3, 435.9, 18]], "BEB_cross_section_Å²": {"10 eV": 0.482, "12 eV": 1.26, "15 eV": 3.19, "20 eV": 8.05, "30 eV": 15.3, "50 eV": 21.5, "70 eV": 22.8, "100 eV": 22.1, "200 eV": 17.4, "500 eV": 10.2, "1000 eV": 6.15}, "its_peak": {"eV": 74, "Å²": 22.8}, "BEB_rate_coefficient_for_Maxwellian_electrons_m³_per_s": {"kT = 2 eV": {"value": 7.1e-16, "with_the_methods'_highest_and_lowest_ionisation_energies": [6.7e-16, 7.6e-16]}, "kT = 3 eV": {"value": 5e-15, "with_the_methods'_highest_and_lowest_ionisation_energies": [4.8e-15, 5.2e-15]}, "kT = 5 eV": {"value": 3e-14, "with_the_methods'_highest_and_lowest_ionisation_energies": [3e-14, 3.1e-14]}, "kT = 10 eV": {"value": 1.6e-13, "with_the_methods'_highest_and_lowest_ionisation_energies": [1.5e-13, 1.6e-13]}}, "on_G₀W₀'s_levels": {"G₀W₀_levels_[binding_eV,kinetic_eV,electrons,make-up]": [[8.6, 32.2, 2, "92% C 2p"], [9.1, 30.0, 2, "98% C 2p"], [11.1, 34.5, 4, "69% C 2p"], [11.9, 37.8, 2, "69% C 2p, 30% H 1s"], [12.2, 36.6, 2, "72% C 2p, 23% H 1s"], [12.5, 26.7, 2, "86% C 2p"], [13.4, 30.0, 4, "62% C 2p, 35% H 1s"], [13.5, 27.0, 2, "59% C 2p, 38% H 1s"], [14.2, 26.7, 2, "61% C 2p, 29% H 1s"], [14.3, 32.4, 4, "73% C 2p, 22% H 1s"], [14.6, 25.3, 2, "62% C 2p, 26% H 1s"], [15.2, 30.3, 2, "62% C 2p"], [15.4, 35.2, 4, "66% C 2p"], [17.0, 27.3, 2, "63% C 2p, 25% H 1s"], [19.0, 39.0, 2, "52% C 2p, 28% C 2s"], [19.6, 38.6, 2, "52% C 2p, 29% C 2s"], [21.8, 36.7, 4, "48% C 2s, 28% H 1s"], [22.9, 35.2, 2, "49% C 2s, 27% H 1s"], [23.4, 42.8, 2, "59% C 2s, 27% C 2p"], [24.1, 39.5, 2, "59% C 2s, 23% C 2p"], [26.3, 39.5, 2, "73% C 2s"], [186.1, 296.2, 2, "99% B 1s", "DFT's"], [279.3, 435.4, 18, "99% C 1s", "DFT's"]], "BEB_cross_section_Å²": {"10 eV": 0.422, "12 eV": 1.33, "15 eV": 3.99, "20 eV": 9.8, "30 eV": 18.1, "50 eV": 24.5, "70 eV": 25.7, "100 eV": 24.8, "200 eV": 19.3, "500 eV": 11.2, "1000 eV": 6.76}, "its_peak": {"eV": 70, "Å²": 25.7}, "BEB_rate_coefficient_for_Maxwellian_electrons_m³_per_s": {"kT = 2 eV": 7.8e-16, "kT = 3 eV": 5.8e-15, "kT = 5 eV": 3.6e-14, "kT = 10 eV": 1.8e-13}, "agreement": "Its first level, at 8.62 eV, is 1% above ωB97M-V's vertical ionisation energy. Its peak is 13% above that on Hartree–Fock's levels, and its rate at kT = 3 eV is 17% above theirs."}, "in_ωB97M-V": {"dipole_moment_D": 0.56, "mean_polarisability_Å³": 18.0}, "atoms_in_ωB97X-D3(BJ)_Å": "B 0.000 0.000 0.000; C -0.980 -0.129 1.221; H -0.422 -0.522 2.090; H -1.859 -0.769 1.049; H -1.319 0.870 1.546; C -0.267 -0.790 -1.336; H -0.416 -1.864 -1.126; H -1.228 -0.448 -1.765; H 0.509 -0.686 -2.110; C 2.178 1.106 2.456; C 2.315 1.776 3.673; C 1.752 3.041 3.846; C 1.052 3.628 2.791; C 0.918 2.954 1.575; C 1.478 1.683 1.387; C 1.281 0.933 0.096; H 2.625 0.115 2.330; H 2.868 1.306 4.492; H 1.861 3.569 4.798; H 0.608 4.621 2.913; H 0.369 3.425 0.753; H 1.235 1.632 -0.760; H 2.156 0.292 -0.120", "run_times": ["ωB97X-D3(BJ) relaxations of a neutral species, with its vibrations, and its single points in four functionals and with spin–orbit coupling, and its ions at that structure, its Hartree–Fock orbitals and its dipole in small fields, in PySCF (23 atoms): 1,324 s on 8 vCPUs (AMD EPYC).", "ωB97X-D3(BJ) single points of a neutral and its cation, with the neutral's Hartree–Fock orbitals and G0W0 levels, in PySCF (23 atoms): 189 s on 8 vCPUs (AMD EPYC)."]}